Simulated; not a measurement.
{"formula": "Mn3B7O13F", "space_group": "R3c", "property": "lattice thermal conductivity", "of": {"temperature_K": 600}, "method": {"name": "the phonons' Boltzmann equation with three-phonon, four-phonon and isotope scattering but none by spins, and wave-like tunnelling between branches, on forces from r²SCAN+U", "program": "The DFT code, phono3py 4.13 and FourPhonon 1.3, with our own scripts for the force constants", "known_error": "In our test of r²SCAN near 300 K on 44 crystals that are bonded in three dimensions, it lay typically 13% above single crystals' measured values and 50% above polycrystals', and one in ten was off by a factor of 2. None of those was a metal or a magnet, or held hydrogen."}, "notes": ["The crystal is taken as perfectly ordered, and any mixing of its elements on one kind of site, as in a solid solution, would usually lower the conductivity, and greatly if their masses differ widely.", "The conductivity is a mean over directions, for the perfect lattice as it is at 0 K, whether or not that survives to this temperature.", "The force constants were fitted to the forces in 48 randomly displaced supercells, with Born charges found by perturbation theory with PBEsol+U, on the crystal as relaxed in that, with a U of 3.9 eV on Mn.", "The strongest bonds set the cubic forces' share, which says little of a loosely held atom.", "The carriers' medians are weighted by the heat that each mode carries, and that of the free path needn't be the product of the other two. These medians follow whichever modes still carry the heat, so more scattering can raise them.", "Branches are counted from the lowest at each wavevector.", "The phonons' mesh has 225 wavevectors, and a listed mode's share of the heat is that of all its equivalent wavevectors together. The modes nearest Γ also stand for the longer waves that the mesh misses, so their shares, and those of the lowest frequencies, depend on the mesh.", "Tunnelling between branches is in the conductivity, and is left out of the shares of the heat and of the medians.", "The heat capacity and the diffusivity too are the vibrations' alone.", "Wavevectors q are in the reciprocal axes of the conventional cell.", "The remaining notes are on the crystal's structure and ground state.", "In our tests on oxides of divalent Mn or Ni, the gap in r²SCAN with a U was mostly too narrow, by up to 1.8 eV.", "r²SCAN+U can choose the wrong magnetic order, or give one to a crystal that really has none."], "caution": "The crystal's structure or ground state is in some doubt; see the notes after the results.", "structure": {"cell": {"a": 8.627, "c": 21.393}, "sites": [["Mn", "18b", 0.0559, 0.527, 0], ["B", "6a", 0, 0, 0.112], ["B", "18b", 0.0057, 0.4995, 0.2595], ["B", "18b", 0.0996, 0.2028, 0.4809], ["O", "6a", 0, 0, 0.4966], ["O", "18b", 0.0008, 0.1588, 0.6145], ["O", "18b", 0.0242, 0.2274, 0.9239], ["O", "18b", 0.0265, 0.4462, 0.6977], ["O", "18b", 0.0729, 0.3771, 0.1379], ["F", "6a", 0, 0, 0.3026]], "relaxed_in": "r²SCAN+U (U = 1.7 eV on Mn)", "starting_structure": "a guess, made by putting other elements into another crystal's structure, and relaxing or resizing it with learned potentials"}, "values": {"conductivity_W_per_m_K": 4.8, "conductivity_by_axis_W_per_m_K": {"a": 4.6, "b": 4.6, "c": 5.4}, "isotopically_pure_conductivity_W_per_m_K": 4.9, "conductivity_in_100_nm_grains_W_per_m_K": 3.6, "conductivity_by_axis_within_one_100_nm_grain_W_per_m_K": {"a": 3.5, "b": 3.5, "c": 3.7}, "frequency_below_which_heat_is_carried_in_100_nm_grains_cm-1": {"50%": 85, "90%": 471}, "percent_of_heat_by_the_lowest_three_branches_in_100_nm_grains": 63, "lattice_thermal_diffusivity_mm2_per_s": 1.4, "isochoric_heat_capacity_MJ_per_m3_K": 3.52, "heat_carriers": {"median_free_path_nm": 46, "median_speed_km_per_s": 4.2, "median_lifetime_ps": 7.5, "percent_of_heat_capacity_that_carries_half_the_heat": 0.27}, "frequency_below_which_heat_is_carried_cm-1": {"50%": 78, "90%": 307}, "percent_of_heat_by_frequency_cm-1": {"0 to 100": 74, "100 to 200": 11, "200 to 300": 5, "300 to 400": 3, "400 to 500": 2, "500 to 600": 2, "over 600": 4}, "percent_of_heat_by_branch": {"1": 29, "2": 25, "3": 21, "4": 2, "5": 1, "6": 0, "7 to 144": 21}, "modes_that_carry_the_most_heat": [{"branch": 3, "at": "q = (1/5, 0, 0)", "equivalent_wavevectors": 6, "frequency_cm-1": 78, "speed_km_per_s": 7.8, "lifetime_ps": 7.7, "percent_of_heat": 6.3}, {"branch": 1, "at": "q = (1/5, 0, 0)", "equivalent_wavevectors": 6, "frequency_cm-1": 43, "speed_km_per_s": 4.6, "lifetime_ps": 22, "percent_of_heat": 6.1}, {"branch": 3, "at": "q = (0, 0, 1/3)", "equivalent_wavevectors": 2, "frequency_cm-1": 40, "speed_km_per_s": 7.5, "lifetime_ps": 35, "percent_of_heat": 4.7}, {"branch": 3, "at": "q = (1/5, 0, 1/3)", "equivalent_wavevectors": 6, "frequency_cm-1": 85, "speed_km_per_s": 7.4, "lifetime_ps": 7.2, "percent_of_heat": 4.3}, {"branch": 1, "at": "q = (0, 0, 1/3)", "equivalent_wavevectors": 2, "frequency_cm-1": 26, "speed_km_per_s": 4.9, "lifetime_ps": 71, "percent_of_heat": 4.0}, {"branch": 2, "at": "q = (0, 0, 1/3)", "equivalent_wavevectors": 2, "frequency_cm-1": 26, "speed_km_per_s": 4.9, "lifetime_ps": 71, "percent_of_heat": 4.0}, {"branch": 2, "at": "q = (1/5, 0, 0)", "equivalent_wavevectors": 6, "frequency_cm-1": 45, "speed_km_per_s": 4.8, "lifetime_ps": 12, "percent_of_heat": 3.6}, {"branch": 1, "at": "q = (1/5, 0, 1/3)", "equivalent_wavevectors": 6, "frequency_cm-1": 49, "speed_km_per_s": 4.2, "lifetime_ps": 17, "percent_of_heat": 3.2}], "heat_capacity_weighted_anharmonic_linewidth_percent_of_frequency": 2.0, "cubic_forces_at_classical_thermal_displacements_percent_of_harmonic": 15, "four_phonon_percent_of_heat_carrying_phonons_scattering": 10, "tunnelling_percent_of_conductivity": 22}, "ground_state": {"method": "r²SCAN+U", "program": "dft", "energy_above_hull_meV_per_atom": 0, "magnetic_order": "antiferromagnetic", "kind_of_order_is_decided_in_this_method": false}, "notes_on_the_results": {"notes": ["The forces are those of the antiferromagnetic state that was calculated, at 0 K. Its spins then have less symmetry than the crystal, so the fit averages the force constants over their domains, and misses the harmonic forces by 0.6%. Heat that the spins carry is left out, and so is their scattering of phonons. That scattering would lower the lattice's part, above all where the spins are disordered. In our test at 300 K, MnF₂, MnO and MnTe, and NiO and Fe₂O₃ with a U, came out at 0.7 to 1.4 times their measured conductivities, but Cr₂O₃ at 3.4 times.", "The conductivity would be 9% higher without four-phonon scattering, and unchanged in the relaxation-time approximation.", "Our own correction for the longest sound waves, which phono3py's mesh samples poorly, gives 13% of the conductivity.", "The grains' walls are taken to scatter every phonon. The conductivity in grains includes 1.1 W/(m K) of tunnelling, which was calculated again with the walls' scattering added to the modes' widths. The values by axis within one grain include tunnelling.", "Tunnelling isn't calculated again for the mean values without four-phonon scattering and with one isotope of each element, but is held at 1.1 W/(m K).", "By the fitted force constants, the lowest optical mode at Γ is 101 cm⁻¹, with 82% of its kinetic energy on Mn; and the lowest mode of the waves that double the cell, at q = (1/2, 0, 1/2), is 88 cm⁻¹, with 52% of its kinetic energy on Mn and 30% on O. A mode can be low because its atoms are heavy, so these shares needn't show which atom is held most loosely.", "A separate calculation of its harmonic spectrum, by frozen waves, found no imaginary mode at its own wavevectors.", "The remaining notes are on the crystal's structure and ground state.", "The magnetic order is undecided, since the lowest states are too close to rank with confidence.", "The gap depends on the order: in r²SCAN+U and on the same k-points, another state, with a net moment of 5.0 μB per formula unit, has a gap that is 0.14 eV narrower."]}, "run_times": {"this_property": ["Drawing of randomly displaced supercells: 5 s on 4 vCPUs (AMD EPYC).", "r²SCAN+U single point, 52 runs (spin-polarised): from 25 s (144 atoms, 2 k-points) to 2.7 min (240 atoms, 4 k-points) on 16 vCPUs, summing to 60 min.", "PBEsol+U single point, 2 runs (48 atoms, spin-polarised): 16 s (3×3×3 k-mesh) and 3.3 min (96 k-points) on 16 vCPUs.", "PBEsol+U relaxation (48 atoms, 3×3×3 k-mesh, spin-polarised, 5 steps): 62 s on 16 vCPUs (Intel Xeon).", "PBEsol+U single point with band energies, 3 runs (48 atoms, 96 k-points, spin-polarised): from 65 s (bands at 30 k-points) to 3.2 min (bands at 119 k-points) on 16 vCPUs, summing to 5.5 min.", "PBEsol+U DFPT permittivity and Born charges with their ground state (48 atoms, 24 k-points, further k-points of its own for the field's response, spin-polarised): 3.8 min on 16 vCPUs (Intel Xeon).", "phono3py and FourPhonon, phonon Boltzmann transport with three-phonon scattering and randomly sampled four-phonon processes, after a fit of force constants to given forces (48 atoms, 225 three-phonon q-points): 19 min on 16 vCPUs (AMD EPYC).", "Together these used 25 vCPU-hours."]}}